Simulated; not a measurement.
{"formula": "SrMgSn2", "space_group": "Pnma", "property": "optical response and colour of a metal", "method": {"name": "r²SCAN", "program": "dft", "known_error": "In our tests on 21 metals, its reflectance near 633 nm missed the measured one by 4 percentage points in the median, but by 19 to 28 in copper, TiN and AuAl₂, and in an earlier test by 38 in VN."}, "notes": ["The spectrum is that of independent particles, without local fields or spin–orbit coupling. The free electrons' damping isn't calculated, but taken as 0.1 eV. The transitions between bands are smeared by 0.1 eV, and their lifetimes, which would smooth peaks and dips, are left out.", "A reflectance is a flat surface's at normal incidence, and the colour is that of its mirror reflection in daylight. They and ε are means over polarisations. The film is free-standing and has that mean ε, and the sunlight is AM1.5G. The sphere is far smaller than the wavelength, and a value for a range is a mean over photon energy.", "The lowest plasmon is taken as the first energy at which ε₁ rises through zero with an ε₂ under 2, or under 5 if that zero is sharp. The strongest peak of energy loss can lie far higher. Over 8 eV ε₁ often grazes zero, so the plasmon can be many eV wide, and another zero could have counted. Its energy hasn't been tested against measurement."], "structure": {"cell": {"a": 8.343, "b": 4.679, "c": 12.256}, "sites": [["Sr", "4c", 0.1491, 0.25, 0.1331], ["Mg", "4c", 0.0133, 0.25, 0.6431], ["Sn", "4c", 0.156, 0.25, 0.8495], ["Sn", "4c", 0.1704, 0.25, 0.4339]], "relaxed_in": "r²SCAN", "starting_structure": "a calculated one from the Alexandria database"}, "values": {"unscreened_plasma_energy_of_free_electrons_eV": 1.83, "least_unscreened_plasma_energy_over_polarisations_eV": 1.03, "polarisation_of_plasmon_and_onset": "along b", "lowest_plasmon_eV": 11.74, "interband_onset_eV": null, "reflectance_percent": {"450 nm": 58, "550 nm": 54, "633 nm": 50, "650 nm": 50}, "permittivity_at_633_nm": {"ε1": 11, "ε2": 20}, "interband_ε2": {"0.5 eV": 20, "0.75 eV": 12, "1 eV": 15, "1.25 eV": 26, "1.5 eV": 19, "2 eV": 21, "3 eV": 18, "5 eV": 4.6}, "colour_CIELAB": {"L*": 78, "a*": -1, "b*": -4, "C*": 4}, "sunlight_absorbed_by_an_opaque_piece_percent": 48, "daylight_through_a_10_nm_film_percent": 18, "width_of_hyperbolic_range_eV": 0.0, "absorption_of_a_small_sphere_in_water_um2_per_um3": {"400 to 700 nm": 11, "700 to 1350 nm": 3.3}, "mean_interband_ε2_from_800_to_2500_nm": 18}, "ground_state": {"method": "r²SCAN", "program": "dft", "energy_above_hull_meV_per_atom": 69, "magnetic_order": "none"}, "notes_on_the_results": {"notes": ["The free electrons' plasma energy is 1.83 eV (1.4 along a, 2.7 along b and 1.0 along c). The plasmon is given for light polarised along b, where the crystal conducts best. That polarisation's ε₁ first rises through zero at 0.69 eV, but with an ε₂ of 28 that is too damped to count as a plasmon. The lowest zero that is sharp, or has little loss, is the plasmon at 11.74 eV.", "Up to 8 eV, the mean ε₂ of the transitions between bands has local peaks of 26 at 1.3 eV and 25 at 2.4 eV. For light polarised along b, the ε₂ of the transitions between bands is already over 1 at 0.3 eV, the lowest energy that is looked at, so no onset is given. A clear window, in which it stays under 1 just above the plasmon, is looked for only where the plasmon lies under 5 eV.", "At 633 nm, depending on the polarisation, it reflects 48% along a, 55% along b and 48% along c, a contrast of 7 points.", "The absorption of a small sphere of it in water has no strong, clear peak between 0.5 and 5 eV, but rises to 111 μm² per μm³ by 5 eV. The sphere's plasmon needs ε₁ near −3.5 and a small ε₂.", "From 2.24 eV to 2.76 eV, ε₁ is negative for one polarisation and positive for another, and that is the widest of several such stretches. But to count as hyperbolic it has to be larger in size than ε₂ in both, and no such range is 0.05 eV wide. Within that stretch it comes nearest at 2.59 eV, where ε is −1.7 + 26i along a, −3.4 + 23i along b and 3.7 + 24i along c."]}, "run_times": {"this_property": ["r²SCAN single point with independent-particle optics (16 atoms, 120 k-points, 30-point k-mesh for the optics, 247 bands, k·p interpolation between the k-points): 2.5 min on 4 vCPUs (Intel Xeon)."]}}